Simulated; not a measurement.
{"material": "amorphous Ga₀.₉Y₀.₁O₀.₉₁N₀.₃₉ on monolayer WSe₂", "family": "amorphous insulators on monolayer channels", "design": {"channel": "WSe2", "host": "Ga", "guest": "Y", "share": 0.1, "nitrogen": 0.3}, "what": "band alignment of amorphous Ga₀.₉Y₀.₁O₀.₉₁N₀.₃₉ and monolayer WSe₂, as the mean of 16 stacks", "method": "A stack is periodic, with one perfect trigonal prismatic sheet of 12 formula units between the two faces of a film of the insulator. The film was melted and quenched alone by the learned potential PET-MAD, with every mass set to 25 u, and four hydrogens on each face, which extra anions balance (two H₂O in an oxide). Restraints kept it within 21 Å, the anions apart, and each hydrogen on an anion near its face. That potential, with D3's dispersion, laid the sheet on the film and set the stack's height. Then r²SCAN+rVV10 relaxed its atoms for up to about eight steps at Γ, and r²SCAN at one other k-point lined up the sheet and the film's middle by the potentials at their atoms. The insulator's edges are medians over 6 cells of the glass alone, which PET-MAD quenched and r²SCAN relaxed. They are from PBE0 with 1/ε∞ of exact exchange, in one snapshot of PET-MAD's zero-point and 300 K vibrations. The sheet is cut from the 2H crystal, as r²SCAN+rVV10 relaxes that. Its edges are the free sheet's in HSE06, each moved as spin–orbit coupling moves r²SCAN's. The code is our DFT code, but for the crystal, the spin–orbit shifts and the glass's ε∞, which are VASP's. The optical permittivity is from r²SCAN in VASP.", "check_against_measurements": {"summary": "This method failed its check, against 20 barriers for holes by photoemission on MoS₂ and WS₂ of one or more layers. A change of insulator was 1.31 eV off (root mean square), where 0.5 was allowed and predicting no change gives 1.28. The values were 1.0 eV off, and the worst, one each of TiO₂ and ZnO, 2.5 eV. Three changes of channel on silica were 0.95 eV off, against 0.57. Six conduction edges by internal photoemission were from 0.4 eV too low to 1.4 eV too high. These figures are from before hydrogen was tethered to the anions in the melt. The channel's gap, which the barrier for electrons subtracts, is unchecked, as are the density, the permittivity and the bonds.", "properties": {}}, "caveats": ["The barriers rest on the dipoles of the film's faces, which the potential and the assumed amount of hydrogen set, and the standard errors leave that out. The potential feels no long-range field, and nothing keeps a film unpolarised. So a stack's barriers are for the film's middle, between faces whose own can differ by 2 eV. An insulator that is grown on a sheet may meet it quite differently, and its screening of the sheet's gap isn't included.", "A stack has a gap if r²SCAN gives it over 0.3 eV at its one k-point. The others are averaged in, and the mean is unsound if they are the majority.", "By our own rule, a cell is partly crystallised if its cations' strongest Bragg peak is over half a perfect crystal's. Glassy ones have 0.15 to 0.4 of it, and some lie between.", "The hybrid's gaps of these glasses can miss those of real films by about 2 eV either way. Silica's is 9.9 eV against a measured 8.9 (Afanas'ev and Stesmans, 2000).", "The quick quench leaves defects in some films, such as molecules of water, or silicon with under four anions."], "percent_of_stacks_with_a_gap": 93.75, "channel_gap_ev": 1.763, "values": {"electron_barrier_ev": -0.266, "hole_barrier_ev": 2.03, "insulator_gap_ev": 3.528, "density_g_cm3": 5.179, "optical_permittivity": 4.16}, "standard_errors_of_sampling": {"electron_barrier_ev": 0.1, "hole_barrier_ev": 0.122, "insulator_gap_ev": 0.081, "density_g_cm3": 0.036, "optical_permittivity": 0.029}, "standard_deviation_between_stacks_ev": 0.382, "with_the_glass_edges_from": {"r2scan": {"electron_barrier_ev": -0.808, "hole_barrier_ev": 1.118}, "hse06": {"electron_barrier_ev": -0.478, "hole_barrier_ev": 1.753}, "dielectric_dependent_pbe0_at_rest": {"electron_barrier_ev": -0.175, "hole_barrier_ev": 2.097}}, "partly_crystallised_but_counted_with_the_rest": {"stacks": "0 of 16", "cells_of_the_glass": "0 of 6"}, "estimate_for_four_sheets": {"how": "No such stack was calculated. Four free sheets' edges are placed by the potentials at their outermost sheet's atoms, in the monolayer's line-up. They are from a 6×6 k-mesh, which can widen the gap by about 0.1 eV.", "electron_barrier_ev": -0.15, "hole_barrier_ev": 2.087, "channel_gap_ev": 1.59}, "definitions": "The barrier for holes is the channel's valence edge less the insulator's, and that for electrons is the insulator's conduction edge less the channel's. By our own rule, the glass's valence edge passes over one filled level for every 20 anions, which in oxides usually puts it 0.2 to 0.7 eV under the highest, and with nitrogen can put it further. Its conduction edge passes over up to as many empty levels that are spread over fewer than ten atoms.", "run_times": ["r²SCAN and HSE06 on the channel in our DFT code, 2 runs (3 to 12 atoms): 24 to 45 s each on 16 vCPUs (AMD EPYC, Intel Xeon).", "melt, quench and vibrations of the glass with PET-MAD, 6 runs (122 atoms): 3,070 to 3,179 s each on 4 vCPUs (AMD EPYC).", "r²SCAN relaxation of the glass in our DFT code, 6 runs (122 atoms): 393 to 597 s each on 16 vCPUs (AMD EPYC).", "levels of the glass in our DFT code, once with HSE06 and twice with dielectric-dependent PBE0, 6 runs (122 atoms): 424 to 635 s each on 16 vCPUs (AMD EPYC).", "melt and quench of the film with PET-MAD, 16 runs (159 atoms): 1,515 to 3,329 s each on 4 vCPUs (AMD EPYC, Intel Xeon).", "relaxation of the sheet on the film with PET-MAD and D3, 16 runs (195 atoms): 482 to 819 s each on 4 vCPUs (AMD EPYC, Intel Xeon).", "r²SCAN+rVV10 relaxation of the stack in our DFT code, 16 runs (195 atoms): 88 to 171 s each on 16 vCPUs (AMD EPYC, Intel Xeon)."]}